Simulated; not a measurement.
{"formula": "Cu2HfTe2Se", "space_group": "C2/m", "property": "effective masses", "method": {"name": "r²SCAN without spin–orbit coupling or phonons, as the bare bands' conductivity masses, averaged over each edge's carriers at 300 K", "program": "The DFT code and BoltzTraP2 26.3.1"}, "notes": ["A carrier's mass is the harmonic mean over directions.", "The distance to the next band is the least at one k-point, among the states within 0.1 eV of the edge.", "Spin–orbit coupling on its heavy atoms can change the masses markedly.", "Coordinates of k are in the reciprocal axes of the conventional cell.", "The remaining notes are on the crystal's structure and ground state.", "The ground state's two gaps alone don't show whether spin–orbit coupling has inverted the bands.", "r²SCAN puts Cu's and Ag's filled d levels too high, so such a compound's gap is typically 0.6 to 1.1 eV too narrow, and can close."], "caution": "Some of these results are doubtful; see the notes after them.", "values": {"electron_mass_mₑ": 0.61, "electron_masses_by_direction_mₑ": {"along b": 0.26, "at 8° from [101]": 1.3, "at 21° from c": 3.4}, "electron_density_of_states_mass_mₑ": 1.2, "effective_density_of_conduction_states_at_300_K_per_cm3": 3.4e+19, "conduction_bottom_at": "zone-boundary point k = (0, 0, 0.5)", "distance_to_the_next_conduction_band_eV": 0.48, "hole_mass_mₑ": 0.55, "hole_masses_by_direction_mₑ": {"along b": 0.23, "at 30° from c": 1.8, "at 16° from [101]": 2.2}, "hole_density_of_states_mass_mₑ": 0.83, "effective_density_of_valence_states_at_300_K_per_cm3": 1.9e+19, "valence_top_at": "Γ", "distance_to_the_next_valence_band_eV": 0.07}, "structure": {"cell": {"a": 19.804, "b": 3.991, "c": 7.117, "beta": 97.13}, "sites": [["Cu", "4i", 0.0476, 0, 0.1499], ["Cu", "4i", 0.2877, 0, 0.5531], ["Hf", "4i", 0.3452, 0, 0.941], ["Te", "4i", 0.086, 0, 0.8214], ["Te", "4i", 0.4169, 0, 0.6324], ["Se", "4i", 0.2466, 0, 0.2162]], "relaxed_in": "r²SCAN", "starting_structure": "a calculated one from the Open Quantum Materials Database"}, "ground_state": {"method": "r²SCAN", "program": "dft", "energy_above_hull_meV_per_atom": 66, "magnetic_order": "none"}, "notes_on_the_results": {"notes": ["The gap of these bands, 0.19 eV, is well under HSE06's with spin–orbit coupling, 0.45, so a light band's mass is probably too light."], "on_the_method": {"known_error": "These bands' gap is far from HSE06's, which our tests don't cover, and a light band's mass can then be off by a factor of two or more."}}, "run_times": {"this_property": ["r²SCAN single point with band energies, 6 runs (12 atoms, 96 k-points): from 7 s (bands at 61 k-points) to 58 s (bands at 320 k-points) on 16 vCPUs, summing to 2.7 min.", "BoltzTraP2, band interpolation and Boltzmann transport (12 atoms, 6 bands, 590 irreducible k-points): 39 s on 4 vCPUs (AMD EPYC).", "Together these used 46 vCPU-minutes."]}}